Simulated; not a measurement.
{"film": "amorphous Si₄O₅N₂", "gas": "HF", "method": "Plane-wave PAW DFT in VASP 6.6.1, at Γ, in fixed periodic cells with one neutral molecule or atom of the gas. The learned potential PET-MAD-S 1.6, with D3, proposed the sites and paths, and chose the optimiser's steps. Any structure here was then relaxed on r²SCAN+rVV10's own forces, with a cutoff of 400 eV and VASP's standard PAW datasets for most non-metals. Those settings also gave the vibrations, and leave multiple bonds such as N₂'s about 1% too long. Energies are single points at those structures, with more accurate datasets and a cutoff of 600 eV, in r²SCAN+rVV10, rev-vdW-DF2, PBE0-D3(BJ) and r²SCAN. The last lacks long-range dispersion, and any of them may prefer another site or path than the first's. Spin is assumed to be absent. Energies have no zero-point or thermal term, unless they say so.", "cells": "The film is modelled by 6 periodic cells, with no surface, which were chosen from 32 for a low energy, a wide gap and few dangling bonds. First learned NEP potentials quenched them from the melt at a median of about 4 K/ps and a chosen density, with springs against gas molecules, and the learned PET-MAD-S 1.6 annealed those. r²SCAN, in an earlier build of our DFT code, then aged each by keeping whichever of over 100 local disturbances lowered it, and r²SCAN+rVV10 relaxed it to zero stress. This case tried 5 of them, with their atoms relaxed again in VASP.", "check_against_measurements": "This case has no verdict of its own. r²SCAN+rVV10's medians, with zero-point energy, were compared with measurements by marks that were set beforehand. For He, Ne, H₂, O₂, Ar and N₂ in plain, melt-quenched amorphous SiO₂ they're 0.07 eV from silica glass's heats of solution on average, and five bind too strongly. That passes the mark of 0.1 eV, but is 64% of their mean size, so it shows little more than that they're small. SiO₂ of ordinary density that was built by bond switching does the same.", "known_errors": "These are in r²SCAN+rVV10, with percentages of the values' mean size. A case's cells scatter by 0.12 eV (33%) on average, as a standard deviation, so a median of five is itself rough. In cells of 22 films, nearly all of light elements, eight k-points, relaxing at the final settings, or single points in a second code (our DFT code) each moved the value by at most 0.006 eV (under 2%) on average, as did eight copies of the cell with one molecule, in the learned potential. A harder search from another seed found a site more than 0.05 eV lower in 1 of 30 cells, by 0.38 eV (57% of that one).", "film_alone": {"atoms_in_a_cell": {"N": 20, "O": 50, "Si": 40}, "density_g_per_cm3": 2.5, "median_gap_at_Γ_eV": {"r²SCAN+rVV10": 4.25, "rev-vdW-DF2": 3.69, "PBE0-D3(BJ)": 6.07, "r²SCAN": 4.33}}, "definitions": "A cell's energy of solution is that of moving one molecule or atom from the vacuum to the lowest site found in that cell, and is negative where it binds. The gas has to stay whole, with no new covalent bond, though it may bind to a metal's ion, and H₂O, NH₃, HF and H₂ to any cation. The potential relaxed it from dozens of starts in each cell, and r²SCAN+rVV10 from the lowest few of those. A real film also has rare sites that cells so small lack, which could hold the first of a gas more tightly. The gas's vibrations are harmonic, with the film held. One whose force constant is negative or under 0.05 eV/Å² is listed as soft, and is raised to that wherever it's used. The film's strain energy is that of its atoms as they stand, with the gas taken away, minus the relaxed film's. Two of the film's atoms count as bonded up to 0.33 Å beyond their covalent radii's sum, but not a metal to a metal, Si or Ge, nor two cations that only share an edge. A bond is listed as broken or made only if their distance also changes by more than 0.5 Å.", "cells_with_a_value": 5, "doubts": ["Some of these results are doubtful; see the notes after them."], "free_gas_in_r²SCAN+rVV10": {"bonds_Å": [0.929], "wavenumbers_per_cm": [4100]}, "median_energy_of_solution_eV": {"r²SCAN+rVV10": -0.59, "rev-vdW-DF2": -0.5, "PBE0-D3(BJ)": -0.48, "r²SCAN": -0.43}, "methods_with_dispersion_agree": {"on_the_sign": true, "spread_eV": 0.11, "as_a_percent_of_r²SCAN+rVV10's": 19}, "r²SCAN+rVV10's_median_with_the_gas's_zero-point_energy_eV": -0.52, "by_cell": {"cell 1": {"energy_above_the_free_gas_eV": {"r²SCAN+rVV10": -0.59, "rev-vdW-DF2": -0.51, "PBE0-D3(BJ)": -0.5, "r²SCAN": -0.44}, "r²SCAN+rVV10": {"zero-point_energy_above_the_free_gas's_eV": 0.07, "gas's_wavenumbers_per_cm": [70, 140, 180, 750, 800, 3300], "gas's_bonds_Å": [0.963], "nearest_contacts_Å": "H···N 1.73, H···O 2.61, H···Si 2.77, F···O 2.87, F···N 2.93, H···Si 3.03", "gas's_Bader_charge": -0.06, "from_its_centre_to_the_untouched_film's_nearest_atom_Å": 2.69, "film's_largest_move_Å": "O 0.05", "film's_strain_energy_eV": 0.06, "film's_bonds_changed": "none", "gas's_atoms_from_its_centre_Å": "F 0.03 0.03 -0.02; H -0.64 -0.49 0.43", "film's_atoms_within_4_Å_of_that_centre": "N -1.77 -1.49 1.28; O 1.81 1.79 1.39; N -0.51 -1.75 -2.29; O -0.57 0.00 2.99; N -1.69 1.17 -2.25; Si -1.19 -0.34 -3.00; O 2.20 -2.04 -1.47; N 3.35 0.09 -0.06; O 0.79 2.44 -2.20; O -3.18 1.48 -0.09; Si -1.28 -1.44 2.95; Si 3.07 1.70 0.40; Si 1.00 -2.63 -2.39; Si 3.26 -0.79 -1.55; Si -0.78 2.68 -2.54; Si -2.60 -2.80 0.50; O 0.03 0.12 -3.95; Si -3.30 1.38 -1.71"}}, "cell 2": {"energy_above_the_free_gas_eV": {"r²SCAN+rVV10": -0.54, "rev-vdW-DF2": -0.43, "PBE0-D3(BJ)": -0.42, "r²SCAN": -0.37}, "r²SCAN+rVV10": {"zero-point_energy_above_the_free_gas's_eV": 0.07, "gas's_wavenumbers_per_cm": [60, 100, 240, 660, 820, 3430], "gas's_bonds_Å": [0.957], "nearest_contacts_Å": "H···O 1.61, H···Si 2.61, H···O 2.82, H···Si 2.87, F···N 2.95, F···N 2.95", "gas's_Bader_charge": -0.05, "from_its_centre_to_the_untouched_film's_nearest_atom_Å": 2.47, "film's_largest_move_Å": "O 0.05", "film's_strain_energy_eV": 0.07, "film's_bonds_changed": "none", "gas's_atoms_from_its_centre_Å": "F 0.04 0.03 -0.02; H -0.68 -0.48 0.36", "film's_atoms_within_4_Å_of_that_centre": "O -1.56 -1.36 1.38; N -0.01 2.81 -0.98; O -0.81 0.69 -2.80; N 1.92 1.50 -1.74; Si 0.27 1.84 -2.39; O 1.47 2.39 1.18; Si 1.70 2.66 -0.41; O 2.35 -2.18 0.35; O -2.58 1.89 -0.45; Si -0.56 -2.48 2.03; O -0.03 -3.20 0.67; O 3.23 0.39 0.75; Si -1.47 3.06 -0.10; Si 0.28 2.68 2.26; O -0.04 1.42 3.27; O 0.69 -1.98 2.96; Si 3.51 -1.11 0.06; Si -2.97 -0.85 2.06; N -1.18 3.22 1.58; Si 1.52 -3.57 0.33; Si 3.13 0.44 -2.43"}}, "cell 3": {"energy_above_the_free_gas_eV": {"r²SCAN+rVV10": -0.59, "rev-vdW-DF2": -0.5, "PBE0-D3(BJ)": -0.47, "r²SCAN": -0.42}, "r²SCAN+rVV10": {"zero-point_energy_above_the_free_gas's_eV": 0.08, "gas's_wavenumbers_per_cm": [60, 120, 210, 710, 790, 3450], "gas's_bonds_Å": [0.956], "nearest_contacts_Å": "H···O 1.63, H···O 2.75, H···Si 2.76, F···O 2.91, H···O 3.03, F···N 3.07", "gas's_Bader_charge": -0.04, "from_its_centre_to_the_untouched_film's_nearest_atom_Å": 2.57, "film's_largest_move_Å": "O 0.08", "film's_strain_energy_eV": 0.06, "film's_bonds_changed": "none", "gas's_atoms_from_its_centre_Å": "F 0.01 0.03 -0.03; H -0.28 -0.66 0.56", "film's_atoms_within_4_Å_of_that_centre": "O -0.86 -1.90 1.45; O 2.33 -0.73 1.40; O 0.87 2.34 -1.59; N 1.98 2.20 0.88; Si 2.87 0.75 0.91; N 0.61 0.04 -3.07; O -0.24 1.41 2.92; N -1.54 -2.00 -2.18; Si 2.27 2.36 -0.80; N 3.18 0.87 -0.80; O -3.26 -1.17 0.43; Si -0.89 -0.97 -3.26; Si -2.37 -2.43 0.96; O 2.64 -2.30 -0.67; Si 0.63 1.76 -3.08; Si 2.65 -2.26 0.94; Si -1.12 2.74 2.55; O -2.53 2.51 1.75; Si -1.16 -2.24 3.07"}}, "cell 4": {"energy_above_the_free_gas_eV": {"r²SCAN+rVV10": -0.67, "rev-vdW-DF2": -0.55, "PBE0-D3(BJ)": -0.57, "r²SCAN": -0.5}, "r²SCAN+rVV10": {"zero-point_energy_above_the_free_gas's_eV": 0.08, "gas's_wavenumbers_per_cm": [60, 140, 210, 750, 820, 3370], "gas's_bonds_Å": [0.961], "nearest_contacts_Å": "H···O 1.62, H···O 2.77, H···Si 2.80, F···O 2.90, F···O 3.00, F···N 3.02", "gas's_Bader_charge": -0.05, "from_its_centre_to_the_untouched_film's_nearest_atom_Å": 2.52, "film's_largest_move_Å": "O 0.06", "film's_strain_energy_eV": 0.07, "film's_bonds_changed": "none", "gas's_atoms_from_its_centre_Å": "F -0.04 0.02 0.00; H 0.84 -0.35 0.07", "film's_atoms_within_4_Å_of_that_centre": "O 2.19 -1.19 -0.22; O 1.55 2.23 0.82; O -1.45 -2.41 -0.75; O -0.93 1.35 -2.54; N -3.06 0.00 -0.22; Si -2.61 -1.33 -1.21; N 1.99 1.63 -1.90; Si 0.43 2.24 -2.39; N -0.95 2.86 1.41; Si 2.28 -1.88 -1.78; O -2.49 -0.64 2.33; Si 2.48 2.51 -0.46; O -2.28 -0.75 -2.70; Si 0.68 3.12 1.83; Si -1.37 3.43 -0.18; N 0.95 -2.74 -2.33; Si -0.39 -3.42 -1.45; N -0.04 3.54 -1.28; Si -3.53 0.26 1.45; O 0.29 -2.54 2.94; O 2.59 -0.87 2.90; O 2.62 -0.78 -2.92"}}, "cell 5": {"energy_above_the_free_gas_eV": {"r²SCAN+rVV10": -0.6, "rev-vdW-DF2": -0.46, "PBE0-D3(BJ)": -0.48, "r²SCAN": -0.43}, "r²SCAN+rVV10": {"zero-point_energy_above_the_free_gas's_eV": 0.07, "gas's_wavenumbers_per_cm": [80, 190, 240, 920, 1040, 2760], "gas's_bonds_Å": [0.99], "nearest_contacts_Å": "H···N 1.62, H···Si 2.39, H···O 2.52, H···Si 2.53, H···O 2.59, F···O 2.68", "gas's_Bader_charge": -0.09, "from_its_centre_to_the_untouched_film's_nearest_atom_Å": 2.6, "film's_largest_move_Å": "N 0.14", "film's_strain_energy_eV": 0.13, "film's_bonds_changed": "none", "gas's_atoms_from_its_centre_Å": "F -0.02 -0.04 -0.03; H 0.42 0.68 0.50", "film's_atoms_within_4_Å_of_that_centre": "N 1.03 2.08 1.04; O 0.22 -1.72 2.05; O 1.54 1.61 -1.56; O -0.48 0.13 -2.71; Si 0.00 1.63 -2.39; O 2.59 -0.47 1.30; Si 1.00 2.83 -0.40; N -0.50 2.76 -1.24; O -2.01 -1.79 -1.66; Si 1.85 -1.71 2.03; Si -0.18 2.60 2.02; O -1.20 1.50 2.74; O -2.75 1.80 -0.90; Si -1.53 -1.06 -3.03; Si -1.95 3.16 -0.48; Si -0.96 -1.70 3.21; O 3.66 0.05 -1.06; N -1.66 3.31 1.22; Si 3.17 1.31 -1.89; O -2.41 -0.98 3.04"}}}, "notes_on_the_results": {"doubts": ["The gas broke up or bonded to the film in 33 of the learned potential's 1014 relaxations to a site, and in r²SCAN+rVV10's runs at 1 of 20 sites. Those runs are left out. Many starts force it into tight places, so that share isn't a likelihood. Such a reaction could hold it more tightly, or carry it through in another form."]}, "run_times": ["r²SCAN+rVV10 relaxation and vibrations of the free gas, in VASP (2 atoms): 341 s on 16 vCPUs (Intel Xeon).", "single points in r²SCAN+rVV10, then rev-vdW-DF2, then r²SCAN, then PBE0-D3(BJ), in VASP, 16 runs (2 to 112 atoms): 238 to 1,766 s each on 16 vCPUs (AMD EPYC, Intel Xeon).", "r²SCAN+rVV10 relaxation of the film alone, in VASP, 8 runs (110 atoms): 214 to 316 s each on 16 vCPUs (AMD EPYC, Intel Xeon).", "the search for sites and paths with the learned potential PET-MAD-S 1.6, 5 runs (112 atoms): 2,276 to 9,377 s each on 16 vCPUs (AMD EPYC, Intel Xeon).", "r²SCAN+rVV10 relaxation of the gas at a site, in VASP, 20 runs (112 atoms): 151 to 620 s each on 16 vCPUs (AMD EPYC, Intel Xeon).", "r²SCAN+rVV10 search for the saddle at a top, in VASP, 23 runs (112 atoms): 327 to 3,500 s each on 16 vCPUs (AMD EPYC, Intel Xeon).", "r²SCAN+rVV10 relaxations from both sides of the highest top, in VASP, 5 runs (112 atoms): 838 to 2,174 s each on 16 vCPUs (AMD EPYC, Intel Xeon).", "single points in r²SCAN+rVV10, in VASP, 10 runs (110 atoms): 192 to 304 s each on 16 vCPUs (AMD EPYC, Intel Xeon).", "r²SCAN+rVV10 vibrations of the gas in the held film, in VASP, 10 runs (112 atoms): 652 to 1,409 s each on 16 vCPUs (AMD EPYC, Intel Xeon).", "r²SCAN+rVV10 second search for a saddle, with the electrons converged to 1e-7 eV, in VASP, 2 runs (112 atoms): 974 to 1,103 s each on 16 vCPUs (AMD EPYC)."]}